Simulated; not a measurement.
{"formula": "Pt9AgZn2", "space_group": "P4/mmm", "property": "orbital make-up of the electronic states", "method": {"name": "r²SCAN, with Löwdin's projections of the states", "program": "our DFT code", "known_error": "In our tests on 61 crystals, our DFT code and VASP agreed within 0.05 eV on a centre and 1 point on a share nine times in ten, but another choice of orbitals often changes a share by 10 to 60% of itself, and typically moves a centre by 0.1 eV, or by 0.3 for an early metal's d and 0.7 for a metal's p."}, "notes": ["Our DFT code projects the states on free atoms' orbitals, made orthogonal by Löwdin's method, and our own script averages over energy, so counts and shares are approximate.", "A shell's centre is the mean energy of the middle 80% of its filled states, over all its element's atoms, and its marks are the means around their 10% and 90% points. Its count includes its share of the bonds, so a formally empty shell has one too.", "In our tests against measurement (in arXiv:1505.05245 and arXiv:2007.11150), r²SCAN put the d states of Zn and Cd 1.6 to 3.2 eV too high.", "Energies are from the Fermi level, and states are counted down to −12 eV, or −17 for Zn 3d. A shell may have gaps between its marks, so its centre is a mean and needn't be a level. Weight in a distant band can pull a mark far out, and the centre too.", "Densities of states are of both spins, and are converged to about 5%, except beside narrow peaks and in dips. Those at the Fermi level are averaged over about 0.1 eV, so beside a steep edge they take in its tail.", "The rest of the states lies in shells that aren't named, such as most elements' outer s, or in no orbital, as between the atoms. Most metals' empty p shells aren't projected on, so their neighbours' counts and shares take in part of that weight.", "These states are calculated without spin–orbit coupling, which would split Pt 5d."], "structure": {"cell": {"a": 3.93, "c": 11.705}, "sites": [["Pt", "1a", 0, 0, 0], ["Pt", "2e", 0, 0.5, 0.5], ["Pt", "2g", 0, 0, 0.3365], ["Pt", "4i", 0, 0.5, 0.1732], ["Ag", "1c", 0.5, 0.5, 0], ["Zn", "2h", 0.5, 0.5, 0.3355]], "relaxed_in": "r²SCAN", "starting_structure": "a calculated one from the Alexandria database"}, "values": {"filled_shells": {"Pt 5d": {"electrons_per_atom": 9.0, "centre_eV": -3.28, "lower_mark_eV": -6.0, "upper_mark_eV": -1.0}, "Ag 4d": {"electrons_per_atom": 9.8, "centre_eV": -4.64, "lower_mark_eV": -6.2, "upper_mark_eV": -2.0}, "Zn 3d": {"electrons_per_atom": 10.0, "centre_eV": -7.24, "lower_mark_eV": -7.6, "upper_mark_eV": -5.9}}, "states_at_the_fermi_level_per_eV_per_atom": 0.8, "mean_states_per_eV_per_atom_in_ranges_from_the_fermi_level": {"−1.5 to 0 eV": 1.07, "−0.3 to 0 eV": 0.66, "0 to 0.3 eV": 0.85, "0 to 1.5 eV": 0.4}, "shares_at_the_fermi_level_percent": {"Pt 5d": 82, "Ag 4d": 1, "the rest": 16}, "states_at_the_fermi_level_per_eV_per_atom_of_its_element": {"Pt 5d": 0.87, "Ag 4d": 0.14, "Zn 3d": 0.011}}, "ground_state": {"method": "r²SCAN", "program": "our DFT code", "energy_above_hull_meV_per_atom": 23, "magnetic_order": "none"}, "notes_on_the_results": {"notes": ["Within 1.5 eV of the Fermi level the density of states, per eV and atom and averaged over about 0.1 eV, is highest (1.90) at −1.35 eV. It stays above half of that from −2.48 to −0.78 eV, which reaches beyond those 1.5 eV. Within 1.5 eV of the Fermi level it is lowest (0.11) at the upper end of that range."]}, "run_times": {"this_property": ["Our DFT code, r²SCAN single point with density of states (12 atoms, 243 k-points, 1,734-point k-mesh for the density of states): 13 s on 16 vCPUs (AMD EPYC)."]}}